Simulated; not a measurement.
{"material": "amorphous P₀.₈Al₀.₂O₂.₃ on GaN", "family": "amorphous insulators on GaN and silicon carbide", "design": {"channel": "GaN", "host": "P", "guest": "Al", "share": 0.2, "nitrogen": 0}, "what": "one periodic stack of amorphous P₀.₈Al₀.₂O₂.₃ and GaN(0001), with two interfaces", "formula": "Al7Ga120H18N120O92P29", "method": "Quenched from the melt with the learned potential PET-MAD, and partly relaxed in r²SCAN with the channel's inner planes held. The barriers use this stack's line-up, HSE06 edges for the channel, and dielectric-dependent PBE0 edges for the vibrating glass. The channel is two mirrored halves, whose backs are capped with hydrogen and face each other across a gap.", "check_against_measurements": {"summary": "Barriers for holes were compared with 18 photoemission values from three groups, mostly of simple oxides on GaN. A change of insulator within one group's values was 0.63 eV off, against 1.03 eV for predicting no change, but among the metal oxides alone it was hardly better than predicting no change. Barriers for electrons failed the same check (1.6 eV off, no better than no change), and oxynitrides, the interface's own dipole and the other properties are unchecked.", "properties": {"barrier for holes": {"bar": "missed, with an error in a change of 0.63 eV, where 0.5 was allowed and predicting no change gives 1.03", "least_change_taken_as_resolved": "0.65 eV"}}, "failed": {"barrier for electrons": "an error in a change of 1.63 eV, against a bar of 0.50 and 1.60 for predicting no change"}}, "known_limit": "Against 12 measured cases on GaN and SiC, ten of this method's conduction edges were within about 0.8 eV, as often high as low. MgO's was about 3 eV too low, and that of an oxide of Al and Ti 1.5 eV too high. So a change in the barrier for electrons between insulators was no better than predicting none.", "caveats": ["By our own rule, a cell is partly crystallised if its cations' strongest Bragg peak is over half a perfect crystal's. Glassy ones have 0.15 to 0.4 of it, and some lie between.", "The hybrid's gaps of these glasses can miss those of real films by about 2 eV either way. Silica's is 9.9 eV against a measured 8.9 (Afanas'ev and Stesmans, 2000), and MgO's barriers on GaN are 2.3 eV for holes and 0.1 for electrons, against a measured 1.2 and 2.8 (Supardan and colleagues, 2019)."], "quench_ps": 13.8, "partly_crystallised": false, "strongest_bragg_peak_of_the_cations": 0.258, "barriers_ev": {"electrons": 5.875, "holes": 0.425}, "r2scan_gap_at_one_k_point_ev": 0.083, "largest_force_left_ev_angstrom": 0.083, "structure_from_learned_potential": {"lattice_angstrom": [[9.567, 5.524, 0.0], [-9.567, 5.524, 0.0], [0.0, 0.0, 49.951]], "sites_fractional": [["Ga", 0.0035, 0.4996, 0.5594], ["Ga", 0.1632, 0.8357, 0.5619], ["Ga", 0.9975, 0.0046, 0.5622], ["Ga", 0.1706, 0.337, 0.5607], ["Ga", 0.3355, 0.6689, 0.5585], ["Ga", 0.3381, 0.1715, 0.5617], ["Ga", 0.5021, 0.4985, 0.5601], ["Ga", 0.6681, 0.8332, 0.5593], ["Ga", 0.4987, 0.9969, 0.5622], ["Ga", 0.6666, 0.332, 0.5589], ["Ga", 0.8376, 0.6636, 0.5609], ["Ga", 0.8354, 0.1661, 0.5608], ["N", 0.1674, 0.6727, 0.5482], ["N", 0.3325, 0.0007, 0.5503], ["N", 0.169, 0.1682, 0.55], ["N", 0.3377, 0.5014, 0.5476], ["N", 0.5022, 0.8345, 0.548], ["N", 0.5006, 0.3328, 0.5467], ["N", 0.671, 0.6656, 0.5492], ["N", 0.8324, 0.9994, 0.5478], ["N", 0.6658, 0.1629, 0.5494], ["N", 0.8358, 0.4975, 0.548], ["N", 0.9982, 0.8373, 0.5493], ["N", 0.0018, 0.3318, 0.5479], ["Ga", 0.1665, 0.668, 0.5092], ["Ga", 0.3332, 0.0002, 0.5102], ["Ga", 0.1671, 0.1668, 0.5101], ["Ga", 0.3339, 0.4996, 0.5089], ["Ga", 0.5005, 0.8339, 0.509], ["Ga", 0.4995, 0.333, 0.5087], ["Ga", 0.6673, 0.6661, 0.5095], ["Ga", 0.8338, 0.0002, 0.5091], ["Ga", 0.6665, 0.1655, 0.5097], ["Ga", 0.8337, 0.4998, 0.509], ["Ga", 0.9998, 0.8343, 0.5098], ["Ga", 0.0002, 0.3328, 0.5091], ["N", 0.0, 0.5, 0.4969], ["N", 0.1667, 0.8333, 0.4969], ["N", 0.0, 0.0, 0.4969], ["N", 0.1667, 0.3333, 0.4969], ["N", 0.3333, 0.6667, 0.4969], ["N", 0.3333, 0.1667, 0.4969], ["N", 0.5, 0.5, 0.4969], ["N", 0.6667, 0.8333, 0.4969], ["N", 0.5, 0.0, 0.4969], ["N", 0.6667, 0.3333, 0.4969], ["N", 0.8333, 0.6667, 0.4969], ["N", 0.8333, 0.1667, 0.4969], ["Ga", 0.0, 0.5, 0.4577], ["Ga", 0.1667, 0.8333, 0.4577], ["Ga", 0.0, 0.0, 0.4577], ["Ga", 0.1667, 0.3333, 0.4577], ["Ga", 0.3333, 0.6667, 0.4577], ["Ga", 0.3333, 0.1667, 0.4577], ["Ga", 0.5, 0.5, 0.4577], ["Ga", 0.6667, 0.8333, 0.4577], ["Ga", 0.5, 0.0, 0.4577], ["Ga", 0.6667, 0.3333, 0.4577], ["Ga", 0.8333, 0.6667, 0.4577], ["Ga", 0.8333, 0.1667, 0.4577], ["N", 0.1667, 0.6667, 0.4449], ["N", 0.3333, 1.0, 0.4449], ["N", 0.1667, 0.1667, 0.4449], ["N", 0.3333, 0.5, 0.4449], ["N", 0.5, 0.8333, 0.4449], ["N", 0.5, 0.3333, 0.4449], ["N", 0.6667, 0.6667, 0.4449], ["N", 0.8333, 1.0, 0.4449], ["N", 0.6667, 0.1667, 0.4449], ["N", 0.8333, 0.5, 0.4449], ["N", 0.0, 0.8333, 0.4449], ["N", 1.0, 0.3333, 0.4449], ["Ga", 0.1667, 0.6667, 0.4057], ["Ga", 0.3333, 1.0, 0.4057], ["Ga", 0.1667, 0.1667, 0.4057], ["Ga", 0.3333, 0.5, 0.4057], ["Ga", 0.5, 0.8333, 0.4057], ["Ga", 0.5, 0.3333, 0.4057], ["Ga", 0.6667, 0.6667, 0.4057], ["Ga", 0.8333, 1.0, 0.4057], ["Ga", 0.6667, 0.1667, 0.4057], ["Ga", 0.8333, 0.5, 0.4057], ["Ga", 0.0, 0.8333, 0.4057], ["Ga", 1.0, 0.3333, 0.4057], ["N", 0.0, 0.5, 0.3929], ["N", 0.1667, 0.8333, 0.3929], ["N", 0.0, 0.0, 0.3929], ["N", 0.1667, 0.3333, 0.3929], ["N", 0.3333, 0.6667, 0.3929], ["N", 0.3333, 0.1667, 0.3929], ["N", 0.5, 0.5, 0.3929], ["N", 0.6667, 0.8333, 0.3929], ["N", 0.5, 0.0, 0.3929], ["N", 0.6667, 0.3333, 0.3929], ["N", 0.8333, 0.6667, 0.3929], ["N", 0.8333, 0.1667, 0.3929], ["Ga", 0.0, 0.5, 0.3537], ["Ga", 0.1667, 0.8333, 0.3537], ["Ga", 0.0, 0.0, 0.3537], ["Ga", 0.1667, 0.3333, 0.3537], ["Ga", 0.3333, 0.6667, 0.3537], ["Ga", 0.3333, 0.1667, 0.3537], ["Ga", 0.5, 0.5, 0.3537], ["Ga", 0.6667, 0.8333, 0.3537], ["Ga", 0.5, 0.0, 0.3537], ["Ga", 0.6667, 0.3333, 0.3537], ["Ga", 0.8333, 0.6667, 0.3537], ["Ga", 0.8333, 0.1667, 0.3537], ["N", 0.1667, 0.6667, 0.3409], ["N", 0.3333, 1.0, 0.3409], ["N", 0.1667, 0.1667, 0.3409], ["N", 0.3333, 0.5, 0.3409], ["N", 0.5, 0.8333, 0.3409], ["N", 0.5, 0.3333, 0.3409], ["N", 0.6667, 0.6667, 0.3409], ["N", 0.8333, 1.0, 0.3409], ["N", 0.6667, 0.1667, 0.3409], ["N", 0.8333, 0.5, 0.3409], ["N", 0.0, 0.8333, 0.3409], ["N", 1.0, 0.3333, 0.3409], ["H", 0.3333, 1.0, 0.3205], ["H", 0.1667, 0.1667, 0.3205], ["H", 0.3333, 0.5, 0.3205], ["H", 0.5, 0.8333, 0.3205], ["H", 0.6667, 0.6667, 0.3205], ["H", 0.6667, 0.1667, 0.3205], ["H", 0.8333, 0.5, 0.3205], ["H", 0.0, 0.8333, 0.3205], ["H", 1.0, 0.3333, 0.3205], ["Ga", 0.0047, 0.5008, 0.0045], ["Ga", 0.1653, 0.8247, 0.0008], ["Ga", 0.0044, 0.9946, 0.9986], ["Ga", 0.1726, 0.3353, 0.0014], ["Ga", 0.3382, 0.6603, 0.999], ["Ga", 0.3279, 0.1605, 0.9989], ["Ga", 0.514, 0.5002, 0.0007], ["Ga", 0.672, 0.8418, 0.9978], ["Ga", 0.4999, 0.0047, 0.0001], ["Ga", 0.6716, 0.3338, 0.9996], ["Ga", 0.8153, 0.6487, 0.9983], ["Ga", 0.8406, 0.1711, 0.0008], ["N", 0.177, 0.6663, 0.0144], ["N", 0.328, 0.9956, 0.0126], ["N", 0.1647, 0.1632, 0.0126], ["N", 0.3444, 0.4986, 0.0133], ["N", 0.5018, 0.8363, 0.0104], ["N", 0.4975, 0.3223, 0.0122], ["N", 0.6695, 0.678, 0.0131], ["N", 0.8411, 0.003, 0.0115], ["N", 0.6706, 0.1658, 0.0131], ["N", 0.8341, 0.499, 0.0138], ["N", 0.9923, 0.8208, 0.0109], ["N", 0.006, 0.3341, 0.0143], ["Ga", 0.1693, 0.6675, 0.0528], ["Ga", 0.3326, 0.9998, 0.0518], ["Ga", 0.1663, 0.1659, 0.0518], ["Ga", 0.3351, 0.5003, 0.0521], ["Ga", 0.5004, 0.8336, 0.051], ["Ga", 0.4992, 0.3311, 0.0516], ["Ga", 0.6676, 0.669, 0.052], ["Ga", 0.8346, 0.0, 0.0513], ["Ga", 0.6674, 0.1669, 0.052], ["Ga", 0.8327, 0.5004, 0.0525], ["Ga", 0.9982, 0.831, 0.051], ["Ga", 0.0007, 0.3328, 0.0529], ["N", 0.0, 0.5, 0.0648], ["N", 0.1667, 0.8333, 0.0648], ["N", 0.0, 0.0, 0.0648], ["N", 0.1667, 0.3333, 0.0648], ["N", 0.3333, 0.6667, 0.0648], ["N", 0.3333, 0.1667, 0.0648], ["N", 0.5, 0.5, 0.0648], ["N", 0.6667, 0.8333, 0.0648], ["N", 0.5, 0.0, 0.0648], ["N", 0.6667, 0.3333, 0.0648], ["N", 0.8333, 0.6667, 0.0648], ["N", 0.8333, 0.1667, 0.0648], ["Ga", 0.0, 0.5, 0.104], ["Ga", 0.1667, 0.8333, 0.104], ["Ga", 0.0, 0.0, 0.104], ["Ga", 0.1667, 0.3333, 0.104], ["Ga", 0.3333, 0.6667, 0.104], ["Ga", 0.3333, 0.1667, 0.104], ["Ga", 0.5, 0.5, 0.104], ["Ga", 0.6667, 0.8333, 0.104], ["Ga", 0.5, 0.0, 0.104], ["Ga", 0.6667, 0.3333, 0.104], ["Ga", 0.8333, 0.6667, 0.104], ["Ga", 0.8333, 0.1667, 0.104], ["N", 0.1667, 0.6667, 0.1168], ["N", 0.3333, 1.0, 0.1168], ["N", 0.1667, 0.1667, 0.1168], ["N", 0.3333, 0.5, 0.1168], ["N", 0.5, 0.8333, 0.1168], ["N", 0.5, 0.3333, 0.1168], ["N", 0.6667, 0.6667, 0.1168], ["N", 0.8333, 1.0, 0.1168], ["N", 0.6667, 0.1667, 0.1168], ["N", 0.8333, 0.5, 0.1168], ["N", 0.0, 0.8333, 0.1168], ["N", 1.0, 0.3333, 0.1168], ["Ga", 0.1667, 0.6667, 0.156], ["Ga", 0.3333, 1.0, 0.156], ["Ga", 0.1667, 0.1667, 0.156], ["Ga", 0.3333, 0.5, 0.156], ["Ga", 0.5, 0.8333, 0.156], ["Ga", 0.5, 0.3333, 0.156], ["Ga", 0.6667, 0.6667, 0.156], ["Ga", 0.8333, 1.0, 0.156], ["Ga", 0.6667, 0.1667, 0.156], ["Ga", 0.8333, 0.5, 0.156], ["Ga", 0.0, 0.8333, 0.156], ["Ga", 1.0, 0.3333, 0.156], ["N", 0.0, 0.5, 0.1688], ["N", 0.1667, 0.8333, 0.1688], ["N", 0.0, 0.0, 0.1688], ["N", 0.1667, 0.3333, 0.1688], ["N", 0.3333, 0.6667, 0.1688], ["N", 0.3333, 0.1667, 0.1688], ["N", 0.5, 0.5, 0.1688], ["N", 0.6667, 0.8333, 0.1688], ["N", 0.5, 0.0, 0.1688], ["N", 0.6667, 0.3333, 0.1688], ["N", 0.8333, 0.6667, 0.1688], ["N", 0.8333, 0.1667, 0.1688], ["Ga", 0.0, 0.5, 0.208], ["Ga", 0.1667, 0.8333, 0.208], ["Ga", 0.0, 0.0, 0.208], ["Ga", 0.1667, 0.3333, 0.208], ["Ga", 0.3333, 0.6667, 0.208], ["Ga", 0.3333, 0.1667, 0.208], ["Ga", 0.5, 0.5, 0.208], ["Ga", 0.6667, 0.8333, 0.208], ["Ga", 0.5, 0.0, 0.208], ["Ga", 0.6667, 0.3333, 0.208], ["Ga", 0.8333, 0.6667, 0.208], ["Ga", 0.8333, 0.1667, 0.208], ["N", 0.1667, 0.6667, 0.2208], ["N", 0.3333, 1.0, 0.2208], ["N", 0.1667, 0.1667, 0.2208], ["N", 0.3333, 0.5, 0.2208], ["N", 0.5, 0.8333, 0.2208], ["N", 0.5, 0.3333, 0.2208], ["N", 0.6667, 0.6667, 0.2208], ["N", 0.8333, 1.0, 0.2208], ["N", 0.6667, 0.1667, 0.2208], ["N", 0.8333, 0.5, 0.2208], ["N", 0.0, 0.8333, 0.2208], ["N", 1.0, 0.3333, 0.2208], ["H", 0.3333, 1.0, 0.2412], ["H", 0.1667, 0.1667, 0.2412], ["H", 0.3333, 0.5, 0.2412], ["H", 0.5, 0.8333, 0.2412], ["H", 0.6667, 0.6667, 0.2412], ["H", 0.6667, 0.1667, 0.2412], ["H", 0.8333, 0.5, 0.2412], ["H", 0.0, 0.8333, 0.2412], ["H", 1.0, 0.3333, 0.2412], ["P", 0.9982, 0.735, 0.6155], ["O", 0.4065, 0.0288, 0.7748], ["O", 0.1724, 0.7929, 0.9641], ["O", 0.2674, 0.744, 0.8066], ["O", 0.6788, 0.7265, 0.6402], ["O", 0.6245, 0.0975, 0.8502], ["O", 0.6495, 0.7795, 0.7798], ["O", 0.873, 0.2146, 0.9644], ["O", 0.1954, 0.9877, 0.9221], ["O", 0.8624, 0.7616, 0.7659], ["O", 0.6147, 0.5444, 0.7657], ["O", 0.1902, 0.3827, 0.5975], ["Al", 0.0221, 0.8506, 0.7857], ["O", 0.4262, 0.4572, 0.943], ["O", 0.6807, 0.1567, 0.9316], ["P", 0.0154, 0.1333, 0.8048], ["P", 0.5192, 0.1386, 0.7939], ["Al", 0.2978, 0.9603, 0.897], ["O", 0.8441, 0.1562, 0.5972], ["P", 0.1662, 0.0668, 0.9438], ["O", 0.2981, 0.8041, 0.6333], ["O", 0.585, 0.3048, 0.8566], ["O", 0.033, 0.5285, 0.9686], ["O", 0.3911, 0.0583, 0.869], ["O", 0.8807, 0.6373, 0.5968], ["Al", 0.5736, 0.4343, 0.9419], ["O", 0.5815, 0.5518, 0.6993], ["P", 0.5203, 0.1547, 0.8521], ["O", 0.3005, 0.6666, 0.8557], ["O", 0.5204, 0.2574, 0.9324], ["O", 0.0227, 0.2109, 0.6353], ["O", 0.5362, 0.3546, 0.6375], ["P", 0.1341, 0.7498, 0.8135], ["P", 0.1834, 0.5119, 0.6056], ["O", 0.0756, 0.5224, 0.8789], ["O", 0.642, 0.1124, 0.7957], ["P", 0.2999, 0.0427, 0.7527], ["O", 0.7896, 0.5257, 0.7145], ["O", 0.1502, 0.8949, 0.8151], ["O", 0.9354, 0.7314, 0.8998], ["P", 0.3476, 0.6576, 0.7439], ["O", 0.3421, 0.0255, 0.7255], ["O", 0.798, 0.9841, 0.6334], ["O", 0.7633, 0.3442, 0.6469], ["P", 0.9992, 0.1236, 0.9066], ["O", 0.689, 0.7458, 0.7334], ["O", 0.8977, 0.3798, 0.926], ["P", 0.6391, 0.45, 0.7108], ["O", 0.6936, 0.8913, 0.9616], ["O", 0.2121, 0.7935, 0.8832], ["O", 0.3591, 0.6258, 0.963], ["P", 0.8077, 0.2812, 0.9473], ["O", 0.0485, 0.5031, 0.5953], ["Al", 0.3257, 0.64, 0.8225], ["O", 0.0019, 0.0434, 0.8837], ["O", 0.1284, 0.1654, 0.9277], ["P", 0.1698, 0.6641, 0.8667], ["O", 0.4659, 0.9435, 0.5978], ["P", 0.8441, 0.6792, 0.9229], ["O", 0.7418, 0.3471, 0.9646], ["P", 0.9275, 0.1115, 0.616], ["O", 0.0865, 0.2532, 0.7815], ["O", 0.6334, 0.8281, 0.9117], ["O", 0.3608, 0.389, 0.787], ["O", 0.1523, 0.9324, 0.7607], ["P", 0.8046, 0.723, 0.6562], ["O", 0.5307, 0.3534, 0.7302], ["P", 0.0672, 0.6541, 0.9509], ["O", 0.52, 0.4742, 0.5966], ["O", 0.01, 0.2631, 0.9016], ["O", 0.2376, 0.4835, 0.9215], ["O", 0.6424, 0.3315, 0.5954], ["P", 0.573, 0.6787, 0.7114], ["O", 0.9323, 0.8, 0.6346], ["P", 0.5178, 0.3406, 0.6065], ["O", 0.7405, 0.7102, 0.8192], ["O", 0.8435, 0.7928, 0.6816], ["O", 0.4473, 0.1119, 0.8218], ["O", 0.4962, 0.0518, 0.6443], ["O", 0.0418, 0.9756, 0.9622], ["O", 0.4854, 0.6546, 0.8166], ["O", 0.4282, 0.5926, 0.7283], ["O", 0.0832, 0.6693, 0.8416], ["P", 0.6729, 0.3952, 0.6558], ["O", 0.2242, 0.5459, 0.7566], ["Al", 0.7124, 0.0702, 0.8238], ["O", 0.321, 0.1882, 0.7587], ["O", 0.9227, 0.6571, 0.9494], ["Al", 0.4792, 0.3545, 0.7652], ["O", 0.188, 0.5407, 0.6365], ["O", 0.1129, 0.6293, 0.9246], ["O", 0.3142, 0.6425, 0.595], ["P", 0.7086, 0.6993, 0.7632], ["O", 0.0455, 0.6582, 0.6357], ["O", 0.6664, 0.8974, 0.8235], ["P", 0.5258, 0.1236, 0.9374], ["O", 0.1618, 0.2178, 0.8209], ["O", 0.4934, 0.0762, 0.9666], ["Al", 0.0673, 0.4466, 0.9106], ["P", 0.6694, 0.8463, 0.6257], ["O", 0.6436, 0.5127, 0.974], ["O", 0.6606, 0.8158, 0.5962], ["P", 0.1859, 0.6734, 0.6494], ["P", 0.6423, 0.7581, 0.813], ["O", 0.0191, 0.6811, 0.7927], ["O", 0.4403, 0.0059, 0.9186], ["O", 0.2922, 0.1567, 0.9617], ["O", 0.9815, 0.031, 0.5983], ["O", 0.1921, 0.3646, 0.9653], ["O", 0.8681, 0.0329, 0.9265], ["O", 0.2137, 0.4649, 0.8125], ["O", 0.5992, 0.3564, 0.6832], ["O", 0.123, 0.8427, 0.5995], ["O", 0.7563, 0.5655, 0.6527], ["O", 0.4128, 0.8081, 0.7415], ["P", 0.7388, 0.8804, 0.9327], ["P", 0.4546, 0.9284, 0.6283], ["O", 0.5663, 0.2854, 0.7843], ["O", 0.809, 0.7855, 0.9376], ["O", 0.7063, 0.5424, 0.92], ["O", 0.8982, 0.1457, 0.8175], ["O", 0.5353, 0.8416, 0.6356], ["P", 0.2235, 0.3473, 0.7997], ["P", 0.3041, 0.484, 0.9479], ["O", 0.19, 0.6757, 0.6781], ["O", 0.3792, 0.2109, 0.5985], ["O", 0.9828, 0.9924, 0.7955], ["O", 0.5692, 0.77, 0.691]]}, "structure_after_r2scan": {"lattice_angstrom": [[9.567, 5.524, 0.0], [-9.567, 5.524, 0.0], [0.0, 0.0, 49.951]], "sites_fractional": [["Ga", 0.0024, 0.499, 0.5598], ["Ga", 0.1625, 0.8355, 0.5626], ["Ga", 0.9966, 0.0038, 0.5626], ["Ga", 0.1699, 0.337, 0.5613], ["Ga", 0.3346, 0.6685, 0.5592], ["Ga", 0.3373, 0.1714, 0.5623], ["Ga", 0.5016, 0.4985, 0.5604], ["Ga", 0.6675, 0.8327, 0.5596], ["Ga", 0.4969, 0.9957, 0.5627], ["Ga", 0.6658, 0.3318, 0.56], ["Ga", 0.8368, 0.6634, 0.5614], ["Ga", 0.8347, 0.1655, 0.5613], ["N", 0.1667, 0.6725, 0.5485], ["N", 0.3315, 0.0006, 0.5505], ["N", 0.1683, 0.1683, 0.5503], ["N", 0.3371, 0.5013, 0.5479], ["N", 0.5012, 0.8338, 0.5483], ["N", 0.5004, 0.3326, 0.547], ["N", 0.6706, 0.6654, 0.5493], ["N", 0.8318, 0.9991, 0.5479], ["N", 0.6647, 0.1625, 0.55], ["N", 0.8348, 0.4971, 0.5484], ["N", 0.9978, 0.8368, 0.5495], ["N", 0.0011, 0.3315, 0.5481], ["Ga", 0.1666, 0.6681, 0.5094], ["Ga", 0.333, 0.0001, 0.5103], ["Ga", 0.1671, 0.1669, 0.5102], ["Ga", 0.3339, 0.4997, 0.5091], ["Ga", 0.5003, 0.8338, 0.5092], ["Ga", 0.4996, 0.333, 0.5089], ["Ga", 0.6673, 0.6661, 0.5096], ["Ga", 0.8337, 0.0002, 0.5093], ["Ga", 0.6663, 0.1656, 0.51], ["Ga", 0.8334, 0.4996, 0.5093], ["Ga", 0.9998, 0.8343, 0.51], ["Ga", 0.0002, 0.3327, 0.5093], ["N", 0.0, 0.5, 0.4969], ["N", 0.1667, 0.8333, 0.4969], ["N", 0.0, 0.0, 0.4969], ["N", 0.1667, 0.3333, 0.4969], ["N", 0.3333, 0.6667, 0.4969], ["N", 0.3333, 0.1667, 0.4969], ["N", 0.5, 0.5, 0.4969], ["N", 0.6667, 0.8333, 0.4969], ["N", 0.5, 0.0, 0.4969], ["N", 0.6667, 0.3333, 0.4969], ["N", 0.8333, 0.6667, 0.4969], ["N", 0.8333, 0.1667, 0.4969], ["Ga", 0.0, 0.5, 0.4577], ["Ga", 0.1667, 0.8333, 0.4577], ["Ga", 0.0, 0.0, 0.4577], ["Ga", 0.1667, 0.3333, 0.4577], ["Ga", 0.3333, 0.6667, 0.4577], ["Ga", 0.3333, 0.1667, 0.4577], ["Ga", 0.5, 0.5, 0.4577], ["Ga", 0.6667, 0.8333, 0.4577], ["Ga", 0.5, 0.0, 0.4577], ["Ga", 0.6667, 0.3333, 0.4577], ["Ga", 0.8333, 0.6667, 0.4577], ["Ga", 0.8333, 0.1667, 0.4577], ["N", 0.1667, 0.6667, 0.4449], ["N", 0.3333, 1.0, 0.4449], ["N", 0.1667, 0.1667, 0.4449], ["N", 0.3333, 0.5, 0.4449], ["N", 0.5, 0.8333, 0.4449], ["N", 0.5, 0.3333, 0.4449], ["N", 0.6667, 0.6667, 0.4449], ["N", 0.8333, 1.0, 0.4449], ["N", 0.6667, 0.1667, 0.4449], ["N", 0.8333, 0.5, 0.4449], ["N", 0.0, 0.8333, 0.4449], ["N", 1.0, 0.3333, 0.4449], ["Ga", 0.1667, 0.6667, 0.4057], ["Ga", 0.3333, 1.0, 0.4057], ["Ga", 0.1667, 0.1667, 0.4057], ["Ga", 0.3333, 0.5, 0.4057], ["Ga", 0.5, 0.8333, 0.4057], ["Ga", 0.5, 0.3333, 0.4057], ["Ga", 0.6667, 0.6667, 0.4057], ["Ga", 0.8333, 1.0, 0.4057], ["Ga", 0.6667, 0.1667, 0.4057], ["Ga", 0.8333, 0.5, 0.4057], ["Ga", 0.0, 0.8333, 0.4057], ["Ga", 1.0, 0.3333, 0.4057], ["N", 0.0, 0.5, 0.3929], ["N", 0.1667, 0.8333, 0.3929], ["N", 0.0, 0.0, 0.3929], ["N", 0.1667, 0.3333, 0.3929], ["N", 0.3333, 0.6667, 0.3929], ["N", 0.3333, 0.1667, 0.3929], ["N", 0.5, 0.5, 0.3929], ["N", 0.6667, 0.8333, 0.3929], ["N", 0.5, 0.0, 0.3929], ["N", 0.6667, 0.3333, 0.3929], ["N", 0.8333, 0.6667, 0.3929], ["N", 0.8333, 0.1667, 0.3929], ["Ga", 0.0, 0.5, 0.3537], ["Ga", 0.1667, 0.8333, 0.3537], ["Ga", 0.0, 0.0, 0.3537], ["Ga", 0.1667, 0.3333, 0.3537], ["Ga", 0.3333, 0.6667, 0.3537], ["Ga", 0.3333, 0.1667, 0.3537], ["Ga", 0.5, 0.5, 0.3537], ["Ga", 0.6667, 0.8333, 0.3537], ["Ga", 0.5, 0.0, 0.3537], ["Ga", 0.6667, 0.3333, 0.3537], ["Ga", 0.8333, 0.6667, 0.3537], ["Ga", 0.8333, 0.1667, 0.3537], ["N", 0.1667, 0.6667, 0.3409], ["N", 0.3333, 1.0, 0.3409], ["N", 0.1667, 0.1667, 0.3409], ["N", 0.3333, 0.5, 0.3409], ["N", 0.5, 0.8333, 0.3409], ["N", 0.5, 0.3333, 0.3409], ["N", 0.6667, 0.6667, 0.3409], ["N", 0.8333, 1.0, 0.3409], ["N", 0.6667, 0.1667, 0.3409], ["N", 0.8333, 0.5, 0.3409], ["N", 0.0, 0.8333, 0.3409], ["N", 1.0, 0.3333, 0.3409], ["H", 0.3333, 1.0, 0.3205], ["H", 0.1667, 0.1667, 0.3205], ["H", 0.3333, 0.5, 0.3205], ["H", 0.5, 0.8333, 0.3205], ["H", 0.6667, 0.6667, 0.3205], ["H", 0.6667, 0.1667, 0.3205], ["H", 0.8333, 0.5, 0.3205], ["H", 0.0, 0.8333, 0.3205], ["H", 1.0, 0.3333, 0.3205], ["Ga", 0.0027, 0.5018, 0.0046], ["Ga", 0.164, 0.8259, 0.0011], ["Ga", 0.0029, 0.9962, 0.9993], ["Ga", 0.1714, 0.3369, 0.0015], ["Ga", 0.3369, 0.6619, 0.9992], ["Ga", 0.3265, 0.1616, 0.999], ["Ga", 0.5124, 0.5015, 0.0007], ["Ga", 0.6707, 0.8434, 0.9981], ["Ga", 0.4983, 0.0061, 0.9998], ["Ga", 0.6692, 0.3342, 0.9998], ["Ga", 0.815, 0.6507, 0.9976], ["Ga", 0.8387, 0.1716, 0.0007], ["N", 0.1758, 0.667, 0.0145], ["N", 0.327, 0.9968, 0.0127], ["N", 0.1641, 0.1654, 0.013], ["N", 0.3438, 0.5003, 0.0134], ["N", 0.5003, 0.8376, 0.0107], ["N", 0.4962, 0.3233, 0.0125], ["N", 0.6695, 0.6794, 0.0131], ["N", 0.8398, 0.0045, 0.0119], ["N", 0.6688, 0.1662, 0.0131], ["N", 0.8318, 0.5004, 0.0139], ["N", 0.9918, 0.8223, 0.0113], ["N", 0.0043, 0.3352, 0.0143], ["Ga", 0.1692, 0.6677, 0.0527], ["Ga", 0.3325, 0.0, 0.0517], ["Ga", 0.1663, 0.1663, 0.0518], ["Ga", 0.3352, 0.5005, 0.052], ["Ga", 0.5001, 0.8339, 0.0508], ["Ga", 0.4989, 0.3312, 0.0516], ["Ga", 0.6679, 0.6693, 0.0518], ["Ga", 0.8345, 0.0004, 0.0513], ["Ga", 0.667, 0.1667, 0.0518], ["Ga", 0.8323, 0.5008, 0.0524], ["Ga", 0.9978, 0.8309, 0.051], ["Ga", 0.0005, 0.3328, 0.0527], ["N", 0.0, 0.5, 0.0648], ["N", 0.1667, 0.8333, 0.0648], ["N", 0.0, 0.0, 0.0648], ["N", 0.1667, 0.3333, 0.0648], ["N", 0.3333, 0.6667, 0.0648], ["N", 0.3333, 0.1667, 0.0648], ["N", 0.5, 0.5, 0.0648], ["N", 0.6667, 0.8333, 0.0648], ["N", 0.5, 0.0, 0.0648], ["N", 0.6667, 0.3333, 0.0648], ["N", 0.8333, 0.6667, 0.0648], ["N", 0.8333, 0.1667, 0.0648], ["Ga", 0.0, 0.5, 0.104], ["Ga", 0.1667, 0.8333, 0.104], ["Ga", 0.0, 0.0, 0.104], ["Ga", 0.1667, 0.3333, 0.104], ["Ga", 0.3333, 0.6667, 0.104], ["Ga", 0.3333, 0.1667, 0.104], ["Ga", 0.5, 0.5, 0.104], ["Ga", 0.6667, 0.8333, 0.104], ["Ga", 0.5, 0.0, 0.104], ["Ga", 0.6667, 0.3333, 0.104], ["Ga", 0.8333, 0.6667, 0.104], ["Ga", 0.8333, 0.1667, 0.104], ["N", 0.1667, 0.6667, 0.1168], ["N", 0.3333, 1.0, 0.1168], ["N", 0.1667, 0.1667, 0.1168], ["N", 0.3333, 0.5, 0.1168], ["N", 0.5, 0.8333, 0.1168], ["N", 0.5, 0.3333, 0.1168], ["N", 0.6667, 0.6667, 0.1168], ["N", 0.8333, 1.0, 0.1168], ["N", 0.6667, 0.1667, 0.1168], ["N", 0.8333, 0.5, 0.1168], ["N", 0.0, 0.8333, 0.1168], ["N", 1.0, 0.3333, 0.1168], ["Ga", 0.1667, 0.6667, 0.156], ["Ga", 0.3333, 1.0, 0.156], ["Ga", 0.1667, 0.1667, 0.156], ["Ga", 0.3333, 0.5, 0.156], ["Ga", 0.5, 0.8333, 0.156], ["Ga", 0.5, 0.3333, 0.156], ["Ga", 0.6667, 0.6667, 0.156], ["Ga", 0.8333, 1.0, 0.156], ["Ga", 0.6667, 0.1667, 0.156], ["Ga", 0.8333, 0.5, 0.156], ["Ga", 0.0, 0.8333, 0.156], ["Ga", 1.0, 0.3333, 0.156], ["N", 0.0, 0.5, 0.1688], ["N", 0.1667, 0.8333, 0.1688], ["N", 0.0, 0.0, 0.1688], ["N", 0.1667, 0.3333, 0.1688], ["N", 0.3333, 0.6667, 0.1688], ["N", 0.3333, 0.1667, 0.1688], ["N", 0.5, 0.5, 0.1688], ["N", 0.6667, 0.8333, 0.1688], ["N", 0.5, 0.0, 0.1688], ["N", 0.6667, 0.3333, 0.1688], ["N", 0.8333, 0.6667, 0.1688], ["N", 0.8333, 0.1667, 0.1688], ["Ga", 0.0, 0.5, 0.208], ["Ga", 0.1667, 0.8333, 0.208], ["Ga", 0.0, 0.0, 0.208], ["Ga", 0.1667, 0.3333, 0.208], ["Ga", 0.3333, 0.6667, 0.208], ["Ga", 0.3333, 0.1667, 0.208], ["Ga", 0.5, 0.5, 0.208], ["Ga", 0.6667, 0.8333, 0.208], ["Ga", 0.5, 0.0, 0.208], ["Ga", 0.6667, 0.3333, 0.208], ["Ga", 0.8333, 0.6667, 0.208], ["Ga", 0.8333, 0.1667, 0.208], ["N", 0.1667, 0.6667, 0.2208], ["N", 0.3333, 1.0, 0.2208], ["N", 0.1667, 0.1667, 0.2208], ["N", 0.3333, 0.5, 0.2208], ["N", 0.5, 0.8333, 0.2208], ["N", 0.5, 0.3333, 0.2208], ["N", 0.6667, 0.6667, 0.2208], ["N", 0.8333, 1.0, 0.2208], ["N", 0.6667, 0.1667, 0.2208], ["N", 0.8333, 0.5, 0.2208], ["N", 0.0, 0.8333, 0.2208], ["N", 1.0, 0.3333, 0.2208], ["H", 0.3333, 1.0, 0.2412], ["H", 0.1667, 0.1667, 0.2412], ["H", 0.3333, 0.5, 0.2412], ["H", 0.5, 0.8333, 0.2412], ["H", 0.6667, 0.6667, 0.2412], ["H", 0.6667, 0.1667, 0.2412], ["H", 0.8333, 0.5, 0.2412], ["H", 0.0, 0.8333, 0.2412], ["H", 1.0, 0.3333, 0.2412], ["P", 0.9941, 0.7344, 0.6161], ["O", 0.3675, 0.0449, 0.7782], ["O", 0.1663, 0.7946, 0.9646], ["O", 0.2312, 0.759, 0.8068], ["O", 0.6751, 0.7275, 0.6407], ["O", 0.5991, 0.1162, 0.8507], ["O", 0.6292, 0.8015, 0.7786], ["O", 0.8668, 0.2153, 0.9645], ["O", 0.1862, 0.9899, 0.9233], ["O", 0.8282, 0.7613, 0.7668], ["O", 0.5712, 0.5586, 0.7653], ["O", 0.1866, 0.3809, 0.5981], ["Al", 0.9852, 0.8571, 0.7872], ["O", 0.4185, 0.4607, 0.9425], ["O", 0.6727, 0.1575, 0.9319], ["P", 0.9753, 0.139, 0.8045], ["P", 0.4871, 0.1619, 0.795], ["Al", 0.2845, 0.9654, 0.8973], ["O", 0.8448, 0.1567, 0.5977], ["P", 0.1585, 0.0716, 0.9443], ["O", 0.2937, 0.8023, 0.6349], ["O", 0.5602, 0.3188, 0.8624], ["O", 0.0251, 0.5314, 0.969], ["O", 0.365, 0.0698, 0.8697], ["O", 0.8761, 0.6371, 0.5975], ["Al", 0.5655, 0.4383, 0.9413], ["O", 0.5586, 0.5677, 0.6977], ["P", 0.496, 0.1732, 0.8539], ["O", 0.2791, 0.6728, 0.8533], ["O", 0.5143, 0.2611, 0.9334], ["O", 0.0223, 0.2067, 0.6358], ["O", 0.5291, 0.3563, 0.6381], ["P", 0.0992, 0.7623, 0.8155], ["P", 0.1797, 0.5103, 0.606], ["O", 0.0629, 0.5289, 0.8788], ["O", 0.6108, 0.1374, 0.7963], ["P", 0.2635, 0.0501, 0.7542], ["O", 0.7515, 0.5352, 0.7192], ["O", 0.1131, 0.9059, 0.8171], ["O", 0.9336, 0.7428, 0.9015], ["P", 0.3399, 0.6885, 0.7434], ["O", 0.3088, 0.0254, 0.7281], ["O", 0.795, 0.9842, 0.6339], ["O", 0.748, 0.3394, 0.6515], ["P", 0.9939, 0.1276, 0.9065], ["O", 0.6658, 0.759, 0.7324], ["O", 0.8912, 0.3812, 0.9264], ["P", 0.6051, 0.4626, 0.7118], ["O", 0.693, 0.9017, 0.9627], ["O", 0.2059, 0.7969, 0.8849], ["O", 0.3545, 0.6293, 0.9632], ["P", 0.8011, 0.2815, 0.9474], ["O", 0.0448, 0.5018, 0.5958], ["Al", 0.2897, 0.649, 0.8192], ["O", 0.0009, 0.0457, 0.8845], ["O", 0.1202, 0.1705, 0.9287], ["P", 0.1544, 0.6719, 0.8666], ["O", 0.4542, 0.9365, 0.5979], ["P", 0.8372, 0.6854, 0.9237], ["O", 0.7368, 0.3473, 0.9651], ["P", 0.926, 0.109, 0.6164], ["O", 0.0404, 0.2575, 0.7809], ["O", 0.6192, 0.8318, 0.9138], ["O", 0.3158, 0.3976, 0.7854], ["O", 0.1167, 0.9403, 0.7627], ["P", 0.801, 0.7248, 0.6571], ["O", 0.4847, 0.3674, 0.7292], ["P", 0.0587, 0.657, 0.9512], ["O", 0.5171, 0.4752, 0.597], ["O", 0.003, 0.2663, 0.9018], ["O", 0.2276, 0.4881, 0.9218], ["O", 0.6408, 0.3333, 0.5965], ["P", 0.5547, 0.6983, 0.7095], ["O", 0.9299, 0.7995, 0.6354], ["P", 0.5151, 0.342, 0.6072], ["O", 0.7012, 0.7308, 0.8212], ["O", 0.8401, 0.7967, 0.6822], ["O", 0.426, 0.1477, 0.8237], ["O", 0.4922, 0.0516, 0.644], ["O", 0.0353, 0.9799, 0.963], ["O", 0.446, 0.6619, 0.8111], ["O", 0.4048, 0.6183, 0.7247], ["O", 0.0596, 0.6849, 0.8441], ["P", 0.6608, 0.3975, 0.6582], ["O", 0.2158, 0.5813, 0.7568], ["Al", 0.6751, 0.0819, 0.8232], ["O", 0.2819, 0.1957, 0.7584], ["O", 0.9148, 0.6629, 0.951], ["Al", 0.4358, 0.3655, 0.7644], ["O", 0.1833, 0.538, 0.637], ["O", 0.1008, 0.6312, 0.9249], ["O", 0.311, 0.641, 0.5957], ["P", 0.6775, 0.7107, 0.7626], ["O", 0.0401, 0.6555, 0.636], ["O", 0.6094, 0.905, 0.8216], ["P", 0.518, 0.126, 0.9373], ["O", 0.1231, 0.2279, 0.82], ["O", 0.4852, 0.0761, 0.9665], ["Al", 0.0587, 0.4513, 0.9099], ["P", 0.666, 0.8465, 0.626], ["O", 0.6356, 0.5123, 0.9736], ["O", 0.6586, 0.817, 0.5965], ["P", 0.1792, 0.6697, 0.6501], ["P", 0.6025, 0.7717, 0.8114], ["O", 0.9779, 0.6879, 0.7961], ["O", 0.4311, 0.0113, 0.9182], ["O", 0.2848, 0.1612, 0.9624], ["O", 0.9771, 0.0257, 0.5987], ["O", 0.1871, 0.3702, 0.9657], ["O", 0.861, 0.036, 0.9264], ["O", 0.169, 0.4727, 0.811], ["O", 0.5809, 0.3681, 0.6846], ["O", 0.1197, 0.8415, 0.6002], ["O", 0.751, 0.5669, 0.654], ["O", 0.4202, 0.8395, 0.744], ["P", 0.7313, 0.8865, 0.9333], ["P", 0.4488, 0.9263, 0.6285], ["O", 0.529, 0.3049, 0.7838], ["O", 0.797, 0.7871, 0.9388], ["O", 0.7027, 0.5466, 0.9204], ["O", 0.8593, 0.1492, 0.8183], ["O", 0.5314, 0.8416, 0.6356], ["P", 0.1794, 0.3553, 0.7983], ["P", 0.2971, 0.488, 0.9477], ["O", 0.1778, 0.6671, 0.6788], ["O", 0.3771, 0.2116, 0.599], ["O", 0.9436, 0.9981, 0.7959], ["O", 0.5648, 0.7948, 0.6888]]}, "definitions": "The barrier for holes is the channel's valence edge less the insulator's, and that for electrons is the insulator's conduction edge less the channel's. By our own rule, the glass's valence edge passes over one filled level for every 20 anions, which in oxides usually puts it 0.2 to 0.7 eV under the highest, and with nitrogen can put it further. Its conduction edge passes over up to as many empty levels that are spread over fewer than ten atoms.", "run_times": ["r²SCAN and HSE06 on the channel's crystal (4 atoms): 11 s on 16 vCPUs (Intel Xeon).", "melt, quench and vibrations of the glass with PET-MAD, 6 runs (112 atoms): 1,599 to 1,708 s each on 4 vCPUs (AMD EPYC).", "r²SCAN relaxation of the glass in the DFT code, 6 runs (112 atoms): 231 to 1,158 s each on 16 vCPUs (AMD EPYC, Intel Xeon).", "levels of the glass in the DFT code, once with HSE06 and twice with dielectric-dependent PBE0, 6 runs (112 atoms): 265 to 820 s each on 16 vCPUs (AMD EPYC, Intel Xeon).", "melt and quench of the insulator on the channel with PET-MAD, 10 runs (296 atoms): 1,253 to 2,231 s each on 16 vCPUs (AMD EPYC).", "r²SCAN relaxation of the stack in the DFT code, 10 runs (386 atoms): 482 to 1,193 s each on 16 vCPUs (AMD EPYC, Intel Xeon)."]}